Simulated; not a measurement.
{"formula": "Ni3Ge", "space_group": "Pm-3m", "property": "electric field gradients and quadrupole couplings", "method": {"name": "r²SCAN", "program": "our DFT code", "known_error": "In our tests on 74 crystals, 83 quadrupole couplings of various elements lay typically 10% from the measured ones, and within 25% four times in five, though small ones can be far off."}, "notes": ["The gradients are for atoms at rest. Vzz is the tensor's principal value of largest size. A coupling is the size of eQVzz/h, for the isotope's tabulated quadrupole moment Q (Stone, IAEA, INDC(NDS)-0833, 2021).", "The gradient at Ni is less sure than the known error says. In our repeats of gradients over 0.3 × 10²¹ V/m² that passed our other checks, our DFT code's and VASP's sizes differed by over a quarter at 17 of 48 sites of Ni and 12 of 44 of Ir, against 4% of all others."], "caution": "The crystal's structure or ground state is in some doubt; see the notes after the results.", "structure": {"cell": {"a": 3.533}, "sites": [["Ni", "3c", 0, 0.5, 0.5], ["Ge", "1a", 0, 0, 0]], "relaxed_in": "r²SCAN", "starting_structure": "a calculated one from the Materials Project"}, "values": {"sites": {"Ni": {"Vzz_1e21_V_per_m2": -5.02, "asymmetry": 0.0, "Vzz_axis": "along ⟨100⟩", "isotope": "61Ni", "quadrupole_coupling_size_MHz": 19.7, "highest_NQR_line_MHz": 9.83}, "Ge": {"Vzz_1e21_V_per_m2": 0.0}}}, "ground_state": {"method": "r²SCAN", "program": "our DFT code", "energy_above_hull_meV_per_atom": 0, "magnetic_order": "none"}, "notes_on_the_results": {"notes": ["By Löwdin's projections, Ni's d orbitals hold 8.88 electrons, and dxy + dx²−y² − (dxz + dyz)/2 − dz² is −0.03, with z along the axis of Vzz. These counts move charge from anions to cations, so they compare only between sites with like neighbours, and to about 0.03 electron. A positive imbalance makes Vzz more positive, but uneven p orbitals, which aren't counted, often outweigh it.", "The remaining notes are on the crystal's structure and ground state.", "Learned potentials relaxed some other structures of this formula and put them higher, and DFT didn't calculate them, so one may still be lower."]}, "run_times": {"this_property": ["Our DFT code, r²SCAN single point with electric field gradients, 2 runs (4 atoms): 14 s (9,826 k-points) and 27 s (23,328 k-points) on 4 vCPUs (Intel Xeon).", "Our DFT code, r²SCAN single point (4 atoms, 4,394 k-points, spin-polarised): 60 s on 4 vCPUs (Intel Xeon).", "Together these used 6.7 vCPU-minutes."]}}